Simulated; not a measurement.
{"material": "LaSn₃ on Ge(001)", "family": "metallic compounds on silicon and germanium", "design": {"semiconductor": "Ge", "face": "(001)", "contact": "LaSn3"}, "name": "LaSn₃ on Ge(001)", "semiconductor": "Ge", "semiconductor_face": "(001)", "contact": "LaSn3", "contact_structure": "relaxed from COD 5910073", "contact_space_group": "Pm-3m", "spin": "none, so any magnetic order is left out", "terminating_element": null, "segregated_element": null, "method": "Periodic cells of alternating semiconductor and contact, each with two interfaces and its own orientation of the contact, which takes the strain. The learned potential PET-MAD chose each cell's endings and arrangement. Our DFT code then relaxed all but the semiconductor's middle in r²SCAN (PAW, 480 eV). A barrier joins r²SCAN's Fermi level to the bulk's HSE06 band edges through the electrostatic potential in that middle, with spin–orbit coupling in the valence edge. It and the interface energy are means of the cell's two interfaces. The interface energy is against the bulk semiconductor and the strained contact, whose strain energy is the learned potential's, at the chemical potentials given, which are in the middle of any range that is left free, and against the pure element for any added atoms. That with no reservoir has each cell at the potentials that favour it least, of those that the two crystals allow. A relaxation has settled once its forces are under 0.12 eV/Å and the next step promises under 0.03 eV, or once they are under 0.35 eV/Å and two steps have gained under 0.03 eV.", "check_against_measurements": {"summary": "This method failed its comparison with measurements on such contacts. Against published barriers of 12 compound contacts on Si and Ge, half of them sputtered nitrides and most with one reading, it was 0.30 eV off (root mean square). The difference between two contacts was 0.36 eV off, which is worse than the 0.26 eV of predicting none, and had the right sign in only 7 of 18 pairs that differ by 0.2 eV or more. Three of the nitrides, including the worst miss, had an amorphous layer at the interface, which the calculation lacks, but it fails without them too. SiGe and interface energies are unchecked. So these values are this method's, and aren't known to be a real contact's.", "properties": {}}, "known_limit": "In the comparison with measurements, six of the seven contacts on Ge whose electron barriers were calculated under 0.35 eV measure 0.49 to 0.60 eV. So a low calculated electron barrier on Ge, or a high one for holes, is probably not a real contact's.", "notes": ["every interface is clean and at 0 K; the search lets the outer 3 to 4 Å of each crystal mix, which for a reactive metal can take up most or all of the contact, as that may be only 11 Å thick", "the search is short and can miss the lowest arrangement, and the barriers have no image lowering or band bending", "the k-mesh is shifted to leave out the zone's centre, so states at a band's very edge aren't sampled; a negative barrier means that the Fermi level lies in the band, and its size is rough", "VASP supplied the band edges' small steps from the k-mesh to the true extrema, and the spin–orbit shift"], "caution": "Some of these results are doubtful; see the notes after them.", "electron_barrier_eV": 0.36, "hole_barrier_eV": 0.3, "hse06_band_gap_eV": 0.65, "interface_energy_J_per_m2": 0.27, "interface_energy_with_no_reservoir_J_per_m2": 0.95, "values_are": "means over the cells", "cells_without_a_result": 0, "barrier_standard_error_eV": 0.11, "barrier_standard_error_is": "from these cells' scatter", "chemical_potentials_against_the_elements_eV": {"Ge": 0.0, "La": -1.31, "Sn": -0.44}, "cells": [{"contact_face": "(110)", "contact_strains_percent": [2.4, -3.4], "area_angstrom2": 96.6, "formula": "Ge108La18Sn38", "electron_barrier_eV": 0.25, "hole_barrier_eV": 0.4, "interface_energy_J_per_m2": 0.26, "rough_electron_barriers_at_the_semiconductors_upper_and_lower_faces_from_the_field_in_its_middle_eV": [0.18, 0.32], "k_mesh": [4, 2, 1], "largest_force_eV_per_angstrom": 0.104, "relaxation_settled": true, "thickest_mixed_layer_angstrom": 0.0, "contact_atoms": 56, "contact_atoms_over_3.6_angstrom_from_the_semiconductors": 42, "structure_from_the_learned_potential": {"lattice_angstrom": [[8.027, 0.0, 0.0], [0.0, 12.04, 0.0], [-0.339, -2.072, 42.187]], "species": ["Sn", "Sn", "Sn", "Sn", "Sn", "Sn", "La", "La", "Sn", "La", "Sn", "Sn", "La", "Ge", "Ge", "Ge", "Ge", "Ge", "Ge", "Ge", "Ge", "Ge", "Ge", "Ge", "Ge", "Ge", "Ge", "Ge", "Ge", "Ge", "Ge", "Ge", "Ge", "Ge", "Ge", "Ge", "Ge", "Ge", "Ge", "Ge", "Ge", "Ge", "Ge", "Ge", "Ge", "Ge", "Ge", "Ge", "Ge", "Ge", "Ge", "Ge", "Ge", "Ge", "Ge", "Ge", "Ge", "Ge", "Ge", "Ge", "Ge", "Ge", "Ge", "Ge", "Ge", "Ge", "Ge", "Ge", "Ge", "Ge", "Ge", "Ge", "Ge", "Ge", "Ge", "Ge", "Ge", "Ge", "Ge", "Ge", "Ge", "Ge", "Ge", "Ge", "Ge", "Ge", "Ge", "Ge", "Ge", "Ge", "Ge", "Ge", "Ge", "Ge", "Ge", "Ge", "Ge", "Ge", "Ge", "Ge", "Ge", "Ge", "Ge", "Ge", "Ge", "Ge", "Ge", "Ge", "Ge", "Ge", "Ge", "Ge", "Ge", "Ge", "Ge", "Ge", "Ge", "Ge", "Ge", "Ge", "Ge", "La", "La", "Sn", "Sn", "La", "La", "La", "Sn", "Sn", "Sn", "Sn", "Sn", "Sn", "La", "La", "La", "Sn", "Sn", "Sn", "Sn", "Sn", "Sn", "Sn", "Sn", "Sn", "La", "La", "La", "Sn", "Sn", "Sn", "Sn", "Sn", "Sn", "Sn", "Sn", "Sn", "La", "La", "La", "Sn", "Sn", "Sn"], "cartesian_positions_angstrom": [[4.681, 1.01, -16.81], [7.354, 3.047, -16.812], [4.656, 7.086, -16.721], [7.376, 9.014, -16.699], [2.017, 10.932, -16.606], [1.98, 5.185, -16.56], [2.0, 2.023, -15.146], [4.728, 10.03, -15.017], [4.428, 4.424, -15.044], [7.278, 6.077, -15.0], [7.596, 11.663, -15.047], [2.006, 8.041, -14.731], [6.022, 2.028, -13.704], [4.294, 7.89, -12.983], [7.787, 8.17, -12.952], [3.438, 0.035, -12.871], [0.582, 3.997, -12.865], [0.82, 12.05, -12.672], [3.2, 4.02, -12.667], [3.99, 9.986, -11.519], [0.048, 6.078, -11.501], [3.916, 6.042, -11.402], [0.118, 10.036, -11.393], [3.889, 1.987, -11.334], [0.137, 2.043, -11.331], [6.029, 10.097, -10.078], [6.024, 5.966, -10.075], [6.025, 2.009, -10.015], [2.081, 9.957, -9.934], [1.961, 6.112, -9.929], [2.014, 2.014, -9.769], [6.024, 8.031, -8.654], [6.023, 4.018, -8.567], [6.026, 12.042, -8.566], [2.022, 11.973, -8.493], [2.004, 4.093, -8.491], [2.013, 8.036, -8.451], [4.064, 8.027, -7.121], [7.984, 8.036, -7.123], [8.019, 12.029, -7.107], [4.031, 4.031, -7.104], [4.038, 12.037, -7.1], [8.011, 4.024, -7.1], [4.016, 2.013, -5.684], [4.029, 6.032, -5.679], [4.028, 10.028, -5.682], [-0.001, 2.006, -5.686], [-0.013, 6.033, -5.684], [-0.014, 10.029, -5.68], [6.02, 10.033, -4.257], [6.02, 2.007, -4.257], [6.02, 6.02, -4.257], [2.007, 10.033, -4.257], [2.007, 2.007, -4.257], [2.007, 6.02, -4.257], [6.02, 12.04, -2.838], [6.02, 4.013, -2.838], [6.02, 8.027, -2.838], [2.007, 12.04, -2.838], [2.007, 4.013, -2.838], [2.007, 8.027, -2.838], [0.0, 8.027, -1.419], [0.0, 0.0, -1.419], [0.0, 4.013, -1.419], [4.013, 8.027, -1.419], [4.013, 0.0, -1.419], [4.013, 4.013, -1.419], [0.0, 10.033, 0.0], [0.0, 2.007, 0.0], [0.0, 6.02, 0.0], [4.013, 10.033, 0.0], [4.013, 2.007, 0.0], [4.013, 6.02, 0.0], [2.007, 6.02, 1.419], [2.007, 10.033, 1.419], [2.007, 2.007, 1.419], [6.02, 6.02, 1.419], [6.02, 10.033, 1.419], [6.02, 2.007, 1.419], [2.007, 8.027, 2.838], [2.007, 12.04, 2.838], [2.007, 4.013, 2.838], [6.02, 8.027, 2.838], [6.02, 12.04, 2.838], [6.02, 4.013, 2.838], [4.013, 4.013, 4.257], [4.013, 8.027, 4.257], [4.013, 0.0, 4.257], [8.027, 4.013, 4.257], [8.027, 8.027, 4.257], [8.027, 0.0, 4.257], [4.049, 6.021, 5.687], [4.007, 10.03, 5.689], [4.01, 2.008, 5.674], [7.993, 6.024, 5.692], [8.016, 10.025, 5.688], [8.023, 2.009, 5.677], [2.013, 6.018, 7.04], [2.004, 2.074, 7.094], [6.013, 1.958, 7.1], [1.996, 9.937, 7.116], [6.009, 10.064, 7.127], [6.016, 6.049, 7.199], [1.932, 12.037, 8.375], [6.044, 3.93, 8.529], [2.009, 4.105, 8.541], [2.053, 7.9, 8.578], [6.021, 8.127, 8.615], [5.974, 12.04, 8.616], [3.807, 11.98, 9.924], [4.049, 3.996, 9.97], [0.065, 0.039, 9.966], [0.041, 7.988, 10.003], [8.022, 4.022, 10.008], [4.034, 7.995, 10.118], [3.127, 1.963, 11.288], [0.726, 10.014, 11.287], [4.877, 5.951, 11.464], [7.488, 6.06, 11.484], [3.348, 10.053, 11.506], [0.396, 2.036, 11.517], [5.867, -0.004, 12.266], [2.239, 4.769, 12.415], [7.34, 9.568, 13.609], [4.13, 2.247, 13.785], [6.839, 3.968, 13.755], [4.442, 8.087, 13.751], [1.714, 11.956, 13.82], [7.166, 6.956, 15.196], [1.634, 3.062, 15.304], [1.67, 8.846, 15.28], [4.211, 5.046, 15.356], [7.043, 0.962, 15.465], [4.391, 11.019, 15.476], [7.082, 9.978, 17.086], [1.627, 5.992, 17.096], [4.27, 1.963, 17.174], [1.689, 11.953, 17.068], [4.422, 7.961, 17.056], [6.946, 3.959, 17.055], [1.73, 8.995, 18.7], [4.299, 4.975, 18.724], [7.005, 0.952, 18.765], [6.991, 6.975, 18.7], [1.595, 2.966, 18.761], [4.398, 10.979, 18.769], [4.347, 7.961, 20.433], [6.958, 3.992, 20.429], [1.668, 11.969, 20.425], [7.063, 9.91, 20.41], [1.646, 5.976, 20.454], [4.299, 1.986, 20.459], [7.016, 6.973, 22.125], [1.612, 2.978, 22.082], [4.376, 10.993, 22.093], [4.308, 4.968, 22.124], [6.978, 0.949, 22.084], [1.7, 8.956, 22.101], [1.648, 5.968, 23.834], [4.246, 1.972, 23.759], [7.082, 9.979, 23.737], [4.386, 8.001, 23.812], [6.959, 3.932, 23.816], [1.658, 11.989, 23.787]]}, "structure_relaxed_in_r2scan": {"lattice_angstrom": [[8.027, 0.0, 0.0], [0.0, 12.04, 0.0], [-0.341, -2.089, 42.283]], "species": ["Sn", "Sn", "Sn", "Sn", "Sn", "Sn", "La", "La", "Sn", "La", "Sn", "Sn", "La", "Ge", "Ge", "Ge", "Ge", "Ge", "Ge", "Ge", "Ge", "Ge", "Ge", "Ge", "Ge", "Ge", "Ge", "Ge", "Ge", "Ge", "Ge", "Ge", "Ge", "Ge", "Ge", "Ge", "Ge", "Ge", "Ge", "Ge", "Ge", "Ge", "Ge", "Ge", "Ge", "Ge", "Ge", "Ge", "Ge", "Ge", "Ge", "Ge", "Ge", "Ge", "Ge", "Ge", "Ge", "Ge", "Ge", "Ge", "Ge", "Ge", "Ge", "Ge", "Ge", "Ge", "Ge", "Ge", "Ge", "Ge", "Ge", "Ge", "Ge", "Ge", "Ge", "Ge", "Ge", "Ge", "Ge", "Ge", "Ge", "Ge", "Ge", "Ge", "Ge", "Ge", "Ge", "Ge", "Ge", "Ge", "Ge", "Ge", "Ge", "Ge", "Ge", "Ge", "Ge", "Ge", "Ge", "Ge", "Ge", "Ge", "Ge", "Ge", "Ge", "Ge", "Ge", "Ge", "Ge", "Ge", "Ge", "Ge", "Ge", "Ge", "Ge", "Ge", "Ge", "Ge", "Ge", "Ge", "Ge", "La", "La", "Sn", "Sn", "La", "La", "La", "Sn", "Sn", "Sn", "Sn", "Sn", "Sn", "La", "La", "La", "Sn", "Sn", "Sn", "Sn", "Sn", "Sn", "Sn", "Sn", "Sn", "La", "La", "La", "Sn", "Sn", "Sn", "Sn", "Sn", "Sn", "Sn", "Sn", "Sn", "La", "La", "La", "Sn", "Sn", "Sn"], "cartesian_positions_angstrom": [[4.649, 1.042, -16.814], [7.388, 3.042, -16.836], [4.689, 7.051, -16.701], [7.34, 9.037, -16.702], [1.97, 11.013, -16.688], [2.055, 5.104, -16.66], [1.997, 2.033, -15.068], [4.678, 10.066, -15.053], [4.486, 4.393, -15.042], [7.353, 6.018, -15.05], [7.566, 11.681, -15.046], [2.011, 8.032, -14.741], [6.021, 2.012, -13.649], [4.322, 7.929, -12.982], [7.73, 8.132, -12.973], [3.448, 0.027, -12.832], [0.566, 4.002, -12.831], [0.818, 12.034, -12.662], [3.201, 4.03, -12.661], [3.983, 9.976, -11.486], [0.036, 6.087, -11.479], [3.909, 6.065, -11.407], [0.114, 10.0, -11.403], [3.873, 1.993, -11.302], [0.144, 2.031, -11.302], [6.031, 10.087, -10.074], [6.014, 5.972, -10.072], [6.022, 2.009, -9.983], [2.065, 9.955, -9.924], [1.959, 6.106, -9.924], [2.009, 2.011, -9.742], [6.022, 8.029, -8.661], [6.018, 4.032, -8.563], [6.026, 12.025, -8.563], [2.018, 11.963, -8.487], [2.001, 4.098, -8.487], [2.009, 8.031, -8.446], [4.065, 8.024, -7.124], [7.98, 8.034, -7.124], [8.018, 12.028, -7.102], [4.026, 4.029, -7.102], [4.036, 12.032, -7.098], [8.008, 4.026, -7.1], [4.016, 2.01, -5.687], [4.031, 6.032, -5.68], [4.029, 10.022, -5.683], [-0.002, 2.007, -5.688], [-0.015, 6.034, -5.684], [-0.017, 10.025, -5.681], [6.02, 10.033, -4.257], [6.02, 2.007, -4.257], [6.02, 6.02, -4.257], [2.007, 10.033, -4.257], [2.007, 2.007, -4.257], [2.007, 6.02, -4.257], [6.02, 12.04, -2.838], [6.02, 4.013, -2.838], [6.02, 8.027, -2.838], [2.007, 12.04, -2.838], [2.007, 4.013, -2.838], [2.007, 8.027, -2.838], [0.0, 8.027, -1.419], [0.0, 0.0, -1.419], [0.0, 4.013, -1.419], [4.013, 8.027, -1.419], [4.013, 0.0, -1.419], [4.013, 4.013, -1.419], [0.0, 10.033, 0.0], [0.0, 2.007, 0.0], [0.0, 6.02, 0.0], [4.013, 10.033, 0.0], [4.013, 2.007, 0.0], [4.013, 6.02, 0.0], [2.007, 6.02, 1.419], [2.007, 10.033, 1.419], [2.007, 2.007, 1.419], [6.02, 6.02, 1.419], [6.02, 10.033, 1.419], [6.02, 2.007, 1.419], [2.007, 8.027, 2.838], [2.007, 12.04, 2.838], [2.007, 4.013, 2.838], [6.02, 8.027, 2.838], [6.02, 12.04, 2.838], [6.02, 4.013, 2.838], [4.013, 4.013, 4.257], [4.013, 8.027, 4.257], [4.013, 0.0, 4.257], [8.027, 4.013, 4.257], [8.027, 8.027, 4.257], [8.027, 0.0, 4.257], [4.048, 6.021, 5.677], [4.007, 10.032, 5.69], [4.003, 2.004, 5.666], [7.982, 6.026, 5.682], [8.027, 10.028, 5.684], [8.013, 2.005, 5.673], [2.004, 6.03, 7.01], [1.997, 2.053, 7.075], [5.999, 1.972, 7.093], [2.001, 9.952, 7.117], [6.02, 10.053, 7.116], [6.009, 6.046, 7.191], [1.944, 12.038, 8.39], [6.004, 3.94, 8.52], [1.969, 4.097, 8.468], [2.056, 7.91, 8.549], [6.037, 8.113, 8.593], [5.987, 12.046, 8.592], [3.835, 12.004, 9.923], [3.976, 4.044, 9.924], [0.066, 0.027, 9.966], [0.056, 7.981, 9.991], [7.998, 4.032, 9.949], [4.044, 8.014, 10.069], [3.107, 2.002, 11.258], [0.74, 10.005, 11.281], [4.873, 5.971, 11.427], [7.462, 6.036, 11.445], [3.375, 10.052, 11.474], [0.372, 2.056, 11.477], [5.812, -0.003, 12.49], [2.269, 4.861, 12.477], [7.373, 9.544, 13.591], [4.098, 2.358, 13.698], [6.896, 3.953, 13.776], [4.462, 8.097, 13.76], [1.735, 11.97, 13.748], [7.117, 6.945, 15.253], [1.659, 3.051, 15.341], [1.694, 8.861, 15.319], [4.279, 5.096, 15.361], [7.141, 1.0, 15.493], [4.299, 10.961, 15.499], [7.056, 10.014, 17.06], [1.64, 5.959, 17.033], [4.317, 1.932, 17.096], [1.696, 11.952, 17.057], [4.418, 7.943, 17.07], [6.969, 3.924, 17.074], [1.686, 8.934, 18.718], [4.307, 4.951, 18.685], [7.029, 0.971, 18.742], [7.016, 7.014, 18.675], [1.656, 2.997, 18.763], [4.372, 10.974, 18.753], [4.379, 7.92, 20.448], [6.952, 4.031, 20.431], [1.666, 11.966, 20.439], [7.012, 9.981, 20.42], [1.648, 5.971, 20.5], [4.357, 1.909, 20.434], [7.04, 6.969, 22.206], [1.659, 3.045, 22.104], [4.364, 10.98, 22.137], [4.308, 4.965, 22.209], [7.004, 0.956, 22.151], [1.661, 8.894, 22.126], [1.666, 5.97, 24.005], [4.302, 1.968, 23.746], [7.03, 9.964, 23.761], [4.371, 7.987, 23.854], [6.984, 3.938, 23.848], [1.672, 11.967, 23.88]]}}, {"contact_face": "(100)", "contact_strains_percent": [-6.5, -6.5], "area_angstrom2": 80.5, "formula": "Ge88La18Sn36", "electron_barrier_eV": 0.46, "hole_barrier_eV": 0.19, "interface_energy_J_per_m2": 0.27, "rough_electron_barriers_at_the_semiconductors_upper_and_lower_faces_from_the_field_in_its_middle_eV": [0.3, 0.62], "k_mesh": [4, 4, 1], "largest_force_eV_per_angstrom": 0.078, "relaxation_settled": true, "thickest_mixed_layer_angstrom": 2.2, "contact_atoms": 54, "contact_atoms_over_3.6_angstrom_from_the_semiconductors": 40, "structure_from_the_learned_potential": {"lattice_angstrom": [[4.013, 8.027, 0.0], [-8.027, 4.013, 0.0], [3.967, -1.123, 43.656]], "species": ["Sn", "Sn", "Sn", "Sn", "Sn", "Sn", "Sn", "Sn", "Sn", "La", "La", "La", "La", "Ge", "Ge", "Ge", "Ge", "Ge", "Ge", "Ge", "Ge", "Ge", "Ge", "Ge", "Ge", "Ge", "Ge", "Ge", "Ge", "Ge", "Ge", "Ge", "Ge", "Ge", "Ge", "Ge", "Ge", "Ge", "Ge", "Ge", "Ge", "Ge", "Ge", "Ge", "Ge", "Ge", "Ge", "Ge", "Ge", "Ge", "Ge", "Ge", "Ge", "Ge", "Ge", "Ge", "Ge", "Ge", "Ge", "Ge", "Ge", "Ge", "Ge", "Ge", "Ge", "Ge", "Ge", "Ge", "Ge", "Ge", "Ge", "Ge", "Ge", "Ge", "Ge", "Ge", "Ge", "Ge", "Ge", "Ge", "Ge", "Ge", "Ge", "Ge", "Ge", "Ge", "Ge", "Ge", "Ge", "Ge", "Ge", "Ge", "Ge", "Ge", "Ge", "La", "Ge", "La", "Ge", "Ge", "Ge", "Ge", "Ge", "Sn", "Sn", "Sn", "La", "La", "La", "La", "Sn", "Sn", "Sn", "Sn", "Sn", "Sn", "Sn", "Sn", "Sn", "Sn", "Sn", "Sn", "La", "La", "La", "La", "Sn", "Sn", "Sn", "Sn", "Sn", "Sn", "Sn", "Sn", "Sn", "Sn", "Sn", "Sn", "La", "La", "La", "La"], "cartesian_positions_angstrom": [[-4.542, 5.649, -16.901], [0.338, 0.531, -16.729], [-0.563, 3.735, -16.736], [-1.664, 6.76, -16.792], [2.359, 4.61, -16.779], [-3.74, 2.702, -16.676], [1.265, 7.572, -16.67], [-2.797, 9.713, -16.668], [-1.629, 1.487, -14.402], [-6.368, 6.263, -14.312], [-2.474, 4.854, -14.259], [-0.871, 8.862, -14.121], [2.28, 6.096, -13.788], [-3.753, 7.872, -13.034], [0.036, 4.054, -12.707], [-4.88, 3.903, -12.728], [-7.48, 3.942, -12.609], [-0.112, 6.353, -11.676], [-4.096, 5.992, -11.407], [-0.055, 9.892, -11.408], [-3.866, 9.826, -11.317], [0.081, 2.025, -11.254], [1.939, 6.046, -10.132], [-1.995, 6.01, -10.061], [-2.034, 2.03, -9.996], [-5.983, 6.064, -9.831], [-1.925, 9.977, -9.826], [2.013, 8.019, -8.604], [-1.976, 4.033, -8.571], [2.004, 4.112, -8.544], [-2.018, 7.946, -8.494], [-6.008, 4.012, -8.476], [0.022, 7.997, -7.126], [0.006, 4.032, -7.115], [-3.978, 4.019, -7.105], [3.991, 8.033, -7.114], [-4.028, 8.049, -7.095], [0.01, 10.019, -5.695], [-4.018, 6.03, -5.681], [-4.013, 10.05, -5.675], [-0.003, 2.016, -5.689], [0.004, 6.019, -5.674], [2.007, 6.02, -4.257], [-2.007, 2.007, -4.257], [-2.007, 6.02, -4.257], [-2.007, 10.033, -4.257], [-6.02, 6.02, -4.257], [2.007, 8.027, -2.838], [-2.007, 4.013, -2.838], [-2.007, 8.027, -2.838], [-6.02, 4.013, -2.838], [-6.02, 8.027, -2.838], [-4.013, 8.027, -1.419], [0.0, 0.0, -1.419], [0.0, 4.013, -1.419], [0.0, 8.027, -1.419], [-4.013, 4.013, -1.419], [-4.013, 10.033, 0.0], [0.0, 2.007, 0.0], [0.0, 6.02, 0.0], [0.0, 10.033, 0.0], [-4.013, 6.02, 0.0], [-2.007, 6.02, 1.419], [-2.007, 10.033, 1.419], [-6.02, 6.02, 1.419], [2.007, 6.02, 1.419], [-2.007, 2.007, 1.419], [-2.007, 8.027, 2.838], [-6.02, 4.013, 2.838], [-6.02, 8.027, 2.838], [2.007, 8.027, 2.838], [-2.007, 4.013, 2.838], [0.0, 4.013, 4.257], [0.0, 8.027, 4.257], [-4.013, 4.013, 4.257], [-4.013, 8.027, 4.257], [0.0, 0.0, 4.257], [0.002, 6.014, 5.682], [-0.042, 10.016, 5.682], [-3.963, 6.033, 5.682], [-3.976, 10.037, 5.714], [-0.056, 2.009, 5.662], [-6.038, 6.016, 6.991], [2.012, 6.032, 7.104], [-2.065, 1.971, 7.115], [-1.963, 6.061, 7.164], [-1.99, 9.98, 7.204], [-5.927, 4.105, 8.486], [1.991, 3.948, 8.475], [-2.165, 4.028, 8.554], [1.837, 7.988, 8.592], [-1.89, 7.965, 8.768], [-3.932, 11.943, 9.818], [-0.112, 3.728, 9.85], [-4.026, 7.469, 9.967], [0.023, 9.951, 10.168], [-4.16, 4.953, 10.148], [1.993, 5.921, 10.827], [0.19, 1.782, 11.368], [-2.783, 10.296, 11.482], [-1.308, 7.416, 11.739], [-0.778, 4.935, 11.933], [-3.898, 8.218, 12.521], [-5.562, 4.532, 12.628], [-1.907, 2.48, 12.986], [0.462, 6.556, 13.838], [1.3, 3.39, 14.073], [-0.846, 9.539, 14.104], [3.496, 7.587, 14.125], [-2.801, 5.6, 14.127], [-0.727, 4.49, 16.441], [1.327, 8.594, 16.458], [2.393, 5.483, 16.496], [-3.753, 3.531, 16.586], [-2.696, 10.579, 16.657], [0.335, 1.508, 16.627], [-4.752, 6.513, 16.648], [-1.804, 7.579, 16.562], [-1.718, 2.531, 18.807], [-5.726, 4.535, 19.1], [0.296, 6.532, 18.536], [-3.723, 8.546, 18.95], [3.263, 7.539, 19.244], [-0.694, 9.516, 19.249], [1.276, 3.563, 19.254], [-2.682, 5.536, 19.256], [0.308, 1.509, 21.74], [-3.739, 3.531, 21.754], [2.301, 5.546, 21.778], [-1.706, 7.539, 21.762], [1.301, 8.542, 21.763], [-2.706, 10.574, 21.747], [-0.703, 4.527, 21.771], [-4.726, 6.511, 21.747], [-1.716, 2.528, 24.182], [-5.717, 4.523, 24.802], [0.318, 6.539, 24.271], [-3.721, 8.551, 24.214], [3.344, 7.566, 24.333], [-0.723, 9.564, 24.32], [1.324, 3.484, 24.287], [-2.732, 5.537, 24.297]]}, "structure_relaxed_in_r2scan": {"lattice_angstrom": [[4.013, 8.027, 0.0], [-8.027, 4.013, 0.0], [3.933, -1.154, 43.8]], "species": ["Sn", "Sn", "Sn", "Sn", "Sn", "Sn", "Sn", "Sn", "Sn", "La", "La", "La", "La", "Ge", "Ge", "Ge", "Ge", "Ge", "Ge", "Ge", "Ge", "Ge", "Ge", "Ge", "Ge", "Ge", "Ge", "Ge", "Ge", "Ge", "Ge", "Ge", "Ge", "Ge", "Ge", "Ge", "Ge", "Ge", "Ge", "Ge", "Ge", "Ge", "Ge", "Ge", "Ge", "Ge", "Ge", "Ge", "Ge", "Ge", "Ge", "Ge", "Ge", "Ge", "Ge", "Ge", "Ge", "Ge", "Ge", "Ge", "Ge", "Ge", "Ge", "Ge", "Ge", "Ge", "Ge", "Ge", "Ge", "Ge", "Ge", "Ge", "Ge", "Ge", "Ge", "Ge", "Ge", "Ge", "Ge", "Ge", "Ge", "Ge", "Ge", "Ge", "Ge", "Ge", "Ge", "Ge", "Ge", "Ge", "Ge", "Ge", "Ge", "Ge", "Ge", "La", "Ge", "La", "Ge", "Ge", "Ge", "Ge", "Ge", "Sn", "Sn", "Sn", "La", "La", "La", "La", "Sn", "Sn", "Sn", "Sn", "Sn", "Sn", "Sn", "Sn", "Sn", "Sn", "Sn", "Sn", "La", "La", "La", "La", "Sn", "Sn", "Sn", "Sn", "Sn", "Sn", "Sn", "Sn", "Sn", "Sn", "Sn", "Sn", "La", "La", "La", "La"], "cartesian_positions_angstrom": [[-4.474, 5.684, -16.964], [0.389, 0.52, -16.744], [-0.515, 3.711, -16.658], [-1.658, 6.753, -16.761], [2.496, 4.643, -16.759], [-3.717, 2.74, -16.659], [1.331, 7.587, -16.62], [-2.694, 9.701, -16.788], [-1.461, 1.378, -14.331], [-6.263, 6.301, -14.352], [-2.435, 4.826, -14.178], [-0.821, 8.835, -14.129], [2.168, 6.031, -13.681], [-3.753, 7.879, -13.018], [0.03, 3.972, -12.655], [-4.933, 3.906, -12.754], [-7.529, 3.984, -12.567], [-0.165, 6.3, -11.643], [-4.124, 5.98, -11.398], [-0.071, 9.866, -11.42], [-3.898, 9.837, -11.297], [0.05, 1.997, -11.178], [1.907, 6.039, -10.092], [-2.035, 6.005, -10.018], [-2.086, 2.037, -9.962], [-5.993, 6.051, -9.803], [-1.935, 9.999, -9.829], [1.989, 8.021, -8.585], [-1.997, 4.029, -8.539], [1.992, 4.099, -8.521], [-2.038, 7.966, -8.494], [-6.017, 4.01, -8.459], [0.003, 7.993, -7.114], [-0.007, 4.027, -7.099], [-3.993, 4.013, -7.084], [3.982, 8.032, -7.106], [-4.035, 8.055, -7.084], [0.007, 10.015, -5.688], [-4.023, 6.03, -5.678], [-4.013, 10.051, -5.669], [-0.006, 2.013, -5.683], [0.0, 6.016, -5.669], [2.007, 6.02, -4.257], [-2.007, 2.007, -4.257], [-2.007, 6.02, -4.257], [-2.007, 10.033, -4.257], [-6.02, 6.02, -4.257], [2.007, 8.027, -2.838], [-2.007, 4.013, -2.838], [-2.007, 8.027, -2.838], [-6.02, 4.013, -2.838], [-6.02, 8.027, -2.838], [-4.013, 8.027, -1.419], [0.0, 0.0, -1.419], [0.0, 4.013, -1.419], [0.0, 8.027, -1.419], [-4.013, 4.013, -1.419], [-4.013, 10.033, 0.0], [0.0, 2.007, 0.0], [0.0, 6.02, 0.0], [0.0, 10.033, 0.0], [-4.013, 6.02, 0.0], [-2.007, 6.02, 1.419], [-2.007, 10.033, 1.419], [-6.02, 6.02, 1.419], [2.007, 6.02, 1.419], [-2.007, 2.007, 1.419], [-2.007, 8.027, 2.838], [-6.02, 4.013, 2.838], [-6.02, 8.027, 2.838], [2.007, 8.027, 2.838], [-2.007, 4.013, 2.838], [0.0, 4.013, 4.257], [0.0, 8.027, 4.257], [-4.013, 4.013, 4.257], [-4.013, 8.027, 4.257], [0.0, 0.0, 4.257], [0.001, 6.016, 5.683], [-0.041, 10.014, 5.673], [-3.96, 6.039, 5.673], [-3.995, 10.045, 5.695], [-0.038, 2.015, 5.647], [-6.03, 6.023, 6.986], [2.013, 6.054, 7.104], [-2.049, 2.002, 7.082], [-1.969, 6.114, 7.144], [-2.006, 9.97, 7.159], [-5.913, 4.085, 8.444], [1.999, 3.958, 8.468], [-2.148, 4.066, 8.504], [1.842, 8.039, 8.572], [-1.875, 8.007, 8.767], [-3.913, 11.952, 9.785], [-0.108, 3.68, 9.832], [-4.018, 7.464, 9.949], [0.031, 9.965, 10.21], [-4.124, 4.945, 10.088], [1.922, 5.978, 10.763], [0.257, 1.761, 11.344], [-2.85, 10.31, 11.435], [-1.129, 7.415, 11.714], [-0.814, 4.958, 11.83], [-3.98, 8.235, 12.436], [-5.522, 4.421, 12.64], [-1.897, 2.421, 12.947], [0.468, 6.458, 13.819], [1.304, 3.322, 13.979], [-0.865, 9.451, 14.025], [3.469, 7.521, 14.128], [-2.8, 5.591, 14.05], [-0.721, 4.481, 16.427], [1.322, 8.596, 16.464], [2.423, 5.424, 16.501], [-3.746, 3.5, 16.556], [-2.667, 10.572, 16.657], [0.338, 1.49, 16.618], [-4.759, 6.474, 16.628], [-1.827, 7.566, 16.552], [-1.712, 2.518, 18.794], [-5.711, 4.509, 19.212], [0.311, 6.504, 18.482], [-3.722, 8.534, 18.942], [3.287, 7.531, 19.244], [-0.69, 9.507, 19.266], [1.297, 3.529, 19.289], [-2.677, 5.527, 19.263], [0.346, 1.466, 21.783], [-3.756, 3.538, 21.796], [2.364, 5.507, 21.792], [-1.751, 7.545, 21.809], [1.304, 8.515, 21.756], [-2.713, 10.551, 21.815], [-0.708, 4.536, 21.784], [-4.704, 6.509, 21.838], [-1.716, 2.5, 24.146], [-5.738, 4.51, 25.112], [0.31, 6.517, 24.165], [-3.734, 8.528, 24.742], [3.338, 7.53, 24.384], [-0.738, 9.549, 24.363], [1.316, 3.466, 24.347], [-2.743, 5.514, 24.419]]}}], "notes_on_the_results": {"notes": ["at electron barriers under 0.28 eV the Fermi level is inside r²SCAN's own conduction band, whose electrons may hold the barrier up", "in 1 of its 2 cells the two crystals have mixed, so the interface isn't abrupt: the barrier there is that of the mixed layer found, and not of the contact's own crystal and face, and the interface energy includes the heat of that reaction, as far as this thin cell and short search let it go", "the search could add or remove atoms at the chemical potentials given, as if from a reservoir, and the interface energy includes what that gained; had the two crystals been their only source, with pure elements left over, the same cells would give 0.95 J/m², or less if those elements reacted in turn"]}, "run_times": ["structure search with the learned potential PET-MAD, 2 runs (142 to 164 atoms): 674 to 685 s each on 16 vCPUs (AMD EPYC).", "r²SCAN relaxation in our DFT code (164 atoms): 94 s on 60 vCPUs (AMD EPYC).", "r²SCAN single point in our DFT code (164 atoms): 380 s on 60 vCPUs (AMD EPYC).", "r²SCAN relaxation in our DFT code (142 atoms): 387 s on 16 vCPUs (Intel Xeon).", "r²SCAN single point in our DFT code (142 atoms): 154 s on 60 vCPUs (AMD EPYC)."]}